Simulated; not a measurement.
{"formula": "ZrTi3N4", "space_group": "Cmmm", "property": "optical response and colour of a metal", "method": {"name": "r²SCAN", "program": "dft", "known_error": "In our tests on 21 metals, its reflectance near 633 nm missed the measured one by 4 percentage points in the median, but by 19 to 28 in copper, TiN and AuAl₂, and in an earlier test by 38 in VN."}, "notes": ["The spectrum is that of independent particles, without local fields or spin–orbit coupling. The free electrons' damping isn't calculated, but taken as 0.1 eV. The transitions between bands are smeared by 0.1 eV, and their lifetimes, which would smooth peaks and dips, are left out.", "A reflectance is a flat surface's at normal incidence, and the colour is that of its mirror reflection in daylight. They and ε are means over polarisations. The film is free-standing and has that mean ε, and the sunlight is AM1.5G. The sphere is far smaller than the wavelength, and a value for a range is a mean over photon energy. The dip is the lowest clear local minimum from 390 to 750 nm, and its place is only rough.", "The lowest plasmon is taken as the first energy at which ε₁ rises through zero with an ε₂ under 2, or under 5 if that zero is sharp. The strongest peak of energy loss can lie far higher."], "structure": {"cell": {"a": 6.127, "b": 8.66, "c": 3.066}, "sites": [["Zr", "2a", 0, 0, 0], ["Ti", "2b", 0.5, 0, 0], ["Ti", "4f", 0.25, 0.25, 0.5], ["N", "4h", 0.2618, 0, 0.5], ["N", "4i", 0, 0.2559, 0]], "relaxed_in": "r²SCAN", "starting_structure": "a calculated one from the Alexandria database"}, "values": {"unscreened_plasma_energy_of_free_electrons_eV": 7.24, "least_unscreened_plasma_energy_over_polarisations_eV": 7.12, "polarisation_of_plasmon_and_onset": "none, as they are those of the mean ε", "lowest_plasmon_eV": 2.78, "interband_onset_eV": null, "width_of_clear_window_above_plasmon_eV": 0.0, "reflectance_percent": {"450 nm": 23, "550 nm": 75, "633 nm": 86, "650 nm": 88}, "permittivity_at_633_nm": {"ε1": -9.6, "ε2": 2.5}, "dip_in_reflectance": {"wavelength_nm": 410, "reflectance_percent": 11}, "interband_ε2": {"0.5 eV": 37, "0.75 eV": 9.3, "1 eV": 5.0, "1.25 eV": 4.0, "1.5 eV": 2.7, "2 eV": 1.8, "3 eV": 1.8, "5 eV": 6.8}, "plasmonic_quality_−ε1/ε2_at_633_nm": 3.8, "colour_CIELAB": {"L*": 89, "a*": -6, "b*": 49, "C*": 49}, "sunlight_absorbed_by_an_opaque_piece_percent": 22, "daylight_through_a_10_nm_film_percent": 71, "width_of_hyperbolic_range_eV": 0.0, "absorption_of_a_small_sphere_in_water_um2_per_um3": {"400 to 700 nm": 48, "700 to 1350 nm": 1.5}, "mean_interband_ε2_from_800_to_2500_nm": 8.2}, "ground_state": {"method": "r²SCAN", "program": "dft", "energy_above_hull_meV_per_atom": 53, "magnetic_order": "none"}, "notes_on_the_results": {"notes": ["The free electrons' plasma energy is 7.24 eV (7.3 along a, 7.3 along b and 7.1 along c). With the transitions between bands, the lowest plasmon lies at 2.78 eV, where the mean ε₁ rises through zero and ε₂, with the free electrons' part, is 1.9. By axis, the lowest plasmons are: 2.81 eV along a, 2.75 eV along b and 2.79 eV along c.", "The mean ε₂ of the transitions between bands is already over 1 at 0.3 eV, the lowest energy that is looked at, so no onset is given. It is over 1 at the plasmon, so no clear window, in which it would stay under 1, opens there.", "Between 0.5 and 5 eV, a small sphere of it in water absorbs with its most prominent peak at 2.41 eV, where its cross-section for each volume is 126 μm² per μm³ and ε is −3.5 + 2.0i for the polarisation that absorbs most. The sphere's plasmon needs ε₁ near −3.5 and a small ε₂."]}, "run_times": {"this_property": ["r²SCAN single point with independent-particle optics (8 atoms, 686 k-points, 48 empty bands): 12 min on 4 vCPUs (AMD EPYC)."]}}